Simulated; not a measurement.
{"title": "GeBr₂ leaving (*Ge)₂GeBr₂, on Ge(111), with one H on each top Ge atom (after 1 HBr)", "sort": "desorption of a product", "process": "chemical etching, by neutral molecules or atoms in a vacuum, with no ions, light or solvent", "equation": "(*Ge)₂GeBr₂ → the surface without it + GeBr₂(g)", "notation": "A star marks an atom that is bound to the rest of the solid, a dot a dangling bond, and (g) one molecule or atom in the gas.", "surface": "Ge(111), with one H on each top Ge atom. On the reacting Ge atom, Br took the place of H. The surface had already been through (*Ge)₃GeBr + HBr(g) → (*Ge)₂GeBr₂ + *GeH. Each earlier step gave the lowest such product that a search found, whatever its barrier.", "series": [{"series": "A surface atom desorbs with its end groups (the atom's end groups: Br₂; the atom's bonds to the solid: 2; the earlier steps: 1 × HBr; what leaves with it: Br₂)", "what_changes": "the surface and its site", "here": "Ge(111), with one H on each top Ge atom; site 1; (*Ge)₂GeBr₂"}, {"series": "A surface atom desorbs with its end groups (the surface: Ge(111), with one H on each top Ge atom; the site: 1; the atom's end groups: X₂; the atom's bonds to the solid: 2; the earlier steps: 1 × HX; what leaves with it: X₂)", "what_changes": "the halogen X", "here": "Br"}], "method": {"slab": "The slab was cut from the bulk crystal, with 3 bilayers and an H-capped back. The lowest bilayer and its H are held. For this record DFT relaxed all but the 27 held atoms of the slab's 74 (Ge₅₄H₁₈Br₂), in a periodic cell of 12.00 by 12.00 Å at 120° (1.25 nm²) that is 25 Å high. The cell's sides and the held atoms' places were set beforehand, with our DFT code, another plane-wave PAW code.", "dft": "Plane-wave PAW DFT in VASP 6.6.1, with a cutoff of 500 eV, a 2×2 mesh of k-points shifted from Γ by 0.5 and 0.5 of a step, Gaussian smearing of 0.01 eV and a dipole correction. Each gas is one molecule in a box, at the same cutoff. The PAW datasets are VASP's Br_GW, Ge_GW, Ge_d and H_GW, whose projectors are applied in real space on slabs. Of an element's two, the one with the d shell as valence is for its atoms in the bonds that the search named, those that leave, those bound to N, O or F before the step, and a gas's. Structures were converged on r²SCAN+rVV10's own forces, to 0.045 eV/Å unless a doubt says otherwise, by our optimiser, in which a learned potential only chooses the next point. Each energy is then a single point from a fresh start, with its total moment held at a whole number. Where a closed shell on a slab had orbitals that polarise easily, or a narrow gap, a start with opposed moments was tried too, and a triplet if that won, if the gap was narrow or, in r²SCAN+rVV10, if one atom had filled and empty levels close together. A molecule with a small gap was tried at other total moments. Other methods began from r²SCAN+rVV10's moments, and on a slab kept an open shell's total. The lowest state is given, and that search can miss a lower one. The values in HSE06-D3(BJ), rev-vdW-DF2 and RPBE are such single points on r²SCAN+rVV10's structures, and not those methods' own minima or saddles. RPBE has no dispersion term, so can put a state that dispersion binds, as it does a large adsorbed molecule, far too high. Short launches in RPBE start each run, seed its spins, and print the charges of r²SCAN+rVV10's orbitals, which they then hold still. Their energies and forces, of which VASP can warn, aren't used. HSE06's exact exchange is on VASP's coarser grid (PRECFOCK = Fast), which by an estimate puts about 1% of such cases off by 0.02 to 0.05 eV, or over 10% of a small value.", "search": "Paths were searched with the potential PET-MAD (PET-MAD-S 1.6, learned from r²SCAN without spin), with D3(BJ) added. From 2 choices of reacting atoms it relaxed 101 poses with the bonds half made, tried to climb from 11 of them to saddles, and drove the bonds from 10 other starts, and found 19 paths, repeats included. The choices were of these sorts: directly; with its two neighbours drawn together. 4 of the lowest paths were then tried in DFT. The record gives the lowest, preferring those without side reactions. Each saddle has a negative curvature in DFT, and was followed down on both sides. A lower path, or another reaction altogether, may exist. Beside those counts, a second search from 25 new starts, with another learned potential, offered DFT two further paths. The lowest product was also sought by a second search, from new starts.", "zero_point_terms": "They are harmonic, from the vibrations of 15 atoms at and around the reacting bonds, with all the others held. DFT's are from central differences of 0.03 Å, which soften the turning of an X–H, so that a free H₂'s or HF's reads up to about 200i cm⁻¹. "}, "known_errors": ["Against seven measured activation energies of eliminations from silanes, halodisilanes and germanes in the gas, r²SCAN+rVV10 with zero-point terms was off by 0.18 eV on average (8%), and missed our mark on the changes between like reactions (0.28 eV off, or about 100% of their mean size). On those molecules ωB97M-V (7%) and CCSD(T) (5%) met our marks. Taking SiF₂, SiCl₂, GeCl₂ or GeBr₂ out of a whole dimer on a perfect (100) terrace needed about twice the energy that their measured desorption temperatures imply (2.1 eV or 93% more, for an assumed prefactor of 10¹⁴ per second), which missed our mark, so a real face probably loses them by another route. These checks, and any counts of repeated searches, are from calculations in our DFT code, another code. The quickest 26 of 28 steps that were searched afresh in both codes had the same sort of outcome, though in one a search found only a part of the path. Their r²SCAN+rVV10 barriers and other energies differed by a mean 0.018 eV (under 2%), and by at most 0.05 eV but for two reaction energies (0.13 and 0.28 eV), whose searches probably found different products. The other 2 weren't compared.", "In a random 44 steps with a whole barrier, a harder search from another seed moved that by a mean 0.04 eV (3%), and lowered no highest saddle by over 0.05 eV, but in two it found only a barrier 0.3 or 0.5 eV (5 or 48%) higher. Of eight with a partial or stray path, it lowered one by 1.05 eV (75% of those barriers' mean). Of 11 with no barrier, it gave a saddle in one. ", "Energies are electronic ones, extrapolated to no smearing, with no zero-point, thermal or entropy terms and no spin–orbit coupling. They hold for this slab and coverage, and the slab's size wasn't varied for this case.", "A surface that earlier steps prepared may not be in its lowest form. "], "doubts": ["Some of these results are doubtful; see the notes after them."], "reacting_bonds": {"mechanism_searched": "The reacting Ge atom and its Br₂ are drawn away from every atom that holds them.", "site_and_mechanism": "with its two neighbours drawn together", "bonds_to_break": ["Ge46–Ge37", "Ge46–Ge39"], "pairs_that_the_search_drew_together": ["Ge37–Ge39"]}, "outcome": "Two saddles were found on the path. The step's largest rise is from the surface before the step to the products apart.", "values": [{"quantity": "barrier", "definition": "The energy of saddle 2 less that of the surface before the step. It's the path's largest rise from a minimum to a later saddle. Each method takes its own largest such value, among the sound states that it calculated, so in RPBE it's from the surface before the step to saddle 1.", "eV": {"r²SCAN+rVV10": 1.68, "HSE06-D3(BJ)": 1.8, "rev-vdW-DF2": 1.05, "RPBE": 0.73}, "agreement": "The slab's 3 methods with dispersion span 0.75 eV, or 45% of r²SCAN+rVV10's value.", "zero_point_term_to_add_eV": {"r²SCAN+rVV10": -0.07}}, {"quantity": "reverse barrier", "definition": "The energy of saddle 1 less that of intermediate 1. It's the largest such rise on the way back from the path's end. Each method takes its own largest such value, among the sound states that it calculated, so in rev-vdW-DF2 it's from the path's end to saddle 2; and in RPBE it's from the path's end to saddle 1.", "eV": {"r²SCAN+rVV10": 0.35, "HSE06-D3(BJ)": 0.47, "rev-vdW-DF2": 0.23, "RPBE": 0.35}, "agreement": "The slab's 3 methods with dispersion span 0.24 eV, or 69% of r²SCAN+rVV10's value.", "zero_point_term_to_add_eV": {"r²SCAN+rVV10": -0.03}}, {"quantity": "largest rise", "definition": "Each method's own largest rise from one state to a later one, between the reactants and the products, among the states that it calculated. In r²SCAN+rVV10 it's from the surface before the step to the products apart.", "eV": {"r²SCAN+rVV10": 2.15, "HSE06-D3(BJ)": 2.5, "rev-vdW-DF2": 1.55, "RPBE": 0.88}, "agreement": "The slab's 3 methods with dispersion span 0.95 eV, or 44% of r²SCAN+rVV10's value.", "zero_point_term_to_add_eV": {"r²SCAN+rVV10": -0.07}}, {"quantity": "reaction energy", "definition": "The energy of the products apart less that of the surface before the step. It's negative where the step releases energy. The surface after is the lowest of 2 relaxed forms.", "eV": {"r²SCAN+rVV10": 2.15, "HSE06-D3(BJ)": 2.5, "rev-vdW-DF2": 1.55, "RPBE": 0.41}, "agreement": "The slab's 3 methods with dispersion agree on the sign, and span 0.95 eV, or 44% of r²SCAN+rVV10's value. RPBE, without dispersion, has the same sign as r²SCAN+rVV10.", "zero_point_term_to_add_eV": {"r²SCAN+rVV10": -0.07}}, {"quantity": "reaction energy before anything leaves", "definition": "The energy of the path's end less that of the surface before the step.", "eV": {"r²SCAN+rVV10": 1.44, "HSE06-D3(BJ)": 1.61, "rev-vdW-DF2": 0.82, "RPBE": 0.39}, "agreement": "The slab's 3 methods with dispersion agree on the sign, and span 0.79 eV, or 55% of r²SCAN+rVV10's value. RPBE, without dispersion, has the same sign as r²SCAN+rVV10.", "zero_point_term_to_add_eV": {"r²SCAN+rVV10": -0.07}}, {"quantity": "desorption energy of what leaves", "definition": "The energy of the products apart less that of the path's end. It includes the surface's relaxation afterwards, and no barrier to it was searched for.", "eV": {"r²SCAN+rVV10": 0.7, "HSE06-D3(BJ)": 0.9, "rev-vdW-DF2": 0.73, "RPBE": 0.03}, "agreement": "The slab's 3 methods with dispersion agree on the sign, and span 0.20 eV, or 29% of r²SCAN+rVV10's value.", "zero_point_term_to_add_eV": {"r²SCAN+rVV10": 0.0}}], "rate_constants": {"about": "log₁₀ of rates in s⁻¹ over one saddle at one site, by harmonic transition-state theory. Each takes its method's energies, and r²SCAN+rVV10's quantum vibrations of the atoms that the zero-point terms cover, with those under 50 cm⁻¹ raised to that. The spread is that of the methods with dispersion. It isn't the whole error, since tunnelling, other paths, anharmonic motion and the other atoms' entropy are left out. None is given where a barrier is too low for the theory, or from a molecule that the method binds by under 3kT. They haven't been checked against measurements, and aren't rates of growth or etching.", "tables": [{"of": "From the surface before the step over saddle 2. The products lie above this saddle, so the whole step can be far slower. In RPBE another of the path's rises is larger, so there the step can be slower than this.", "rates": [{"celsius": 25, "log10_per_second": {"r²SCAN+rVV10": -13.4, "HSE06-D3(BJ)": -15.4, "rev-vdW-DF2": -2.7, "RPBE": 5.3}, "spread_in_decades": 12.7}, {"celsius": 250, "log10_per_second": {"r²SCAN+rVV10": -1.4, "HSE06-D3(BJ)": -2.5, "rev-vdW-DF2": 4.7, "RPBE": 9.3}, "spread_in_decades": 7.2}, {"celsius": 600, "log10_per_second": {"r²SCAN+rVV10": 5.0, "HSE06-D3(BJ)": 4.4, "rev-vdW-DF2": 8.7, "RPBE": 11.4}, "spread_in_decades": 4.3}]}, {"of": "Backwards from intermediate 1 over saddle 1. In rev-vdW-DF2 another of the path's rises is larger, so there the step can be slower than this.", "rates": [{"celsius": 25, "log10_per_second": {"r²SCAN+rVV10": 7.4, "HSE06-D3(BJ)": 5.4, "rev-vdW-DF2": 11.7, "RPBE": null}, "spread_in_decades": 6.3}, {"celsius": 250, "log10_per_second": {"r²SCAN+rVV10": 9.9, "HSE06-D3(BJ)": 8.7, "rev-vdW-DF2": null, "RPBE": null}}, {"celsius": 600, "log10_per_second": {"r²SCAN+rVV10": 11.2, "HSE06-D3(BJ)": 10.5, "rev-vdW-DF2": null, "RPBE": null}}]}]}, "notes": ["A separate search over sites and conformers found no product of this equation alone that lies more than 0.05 eV below this path's.", "The first search's path had its top at +1.68 eV from the surface before the step in r²SCAN+rVV10, and a saddle at which none of the step's bonds was clearly changing. So the search was repeated from another seed. That gave a path whose saddles and end reach +1.68 eV, and whose reaction energy, with any further reactions, is +2.15 eV. It was less sound or not clearly better, so this record gives the first. The first's reaction energy is +2.15 eV."], "states": {"about": "All of these are r²SCAN+rVV10's, unless a key names another method. An atom's number is its place in the cell, and a bonded neighbour is any atom within about 1.3 times the sum of the covalent radii, which at a saddle can be a mere contact. Energies count from the surface before the step, with any arriving gas far away. An imaginary wavenumber is from DFT's curvature along a direction that the optimiser's model gave, so its size is roughly a lower limit. Stiff vibrations are the harmonic ones above 1300 cm⁻¹, of the atoms around the reacting bonds alone. A slab's gap and edges are those of the whole thin slab at its k-points, surface states and underside included, so they aren't the material's own. Those points omit Γ, so they can overstate even the slab's gap, and serve only to compare states. Where a molecule has no bound empty level, its LUMO is a state of its box. The dipole is the whole cell's, and is positive where its positive end is on top. Bader's charges are left out where their basins were doubtful, and on a slab with covalent bonds between like atoms, where their signs can mislead. Hirshfeld's are on another scale, and are usually several times smaller. ", "in_order": [{"state": "the surface before the step", "is": "a minimum", "energy_eV": 0.0, "lengths_Å": {"Ge46–Ge37": 2.5, "Ge46–Ge39": 2.5, "Ge37–Ge39": 4.09}, "stiff_vibrations_per_cm": [2077, 2081, 2117, 2118], "bonded_neighbours_Å": {"Ge37": "Ge47 2.43, Ge52 2.44, Ge46 2.50, Ge28 2.50", "Ge39": "Ge48 2.43, Ge54 2.44, Ge46 2.50, Ge30 2.50", "Ge46": "Br73 2.36, Br72 2.39, Ge39 2.50, Ge37 2.50"}, "hirshfeld_charges_e": {"Ge37": 0.01, "Ge39": 0.01, "Ge46": 0.17}, "gap_eV": {"r²SCAN+rVV10": 1.41, "HSE06-D3(BJ)": 1.79}, "band_edges_from_the_vacuum_eV": {"r²SCAN+rVV10": {"highest_filled": -5.21, "lowest_empty": -3.79}, "HSE06-D3(BJ)": {"highest_filled": -5.39, "lowest_empty": -3.59}}, "dipole_e_Å": -0.34}, {"state": "the path's start", "is": "a minimum", "energy_eV": 0.0, "lengths_Å": {"Ge46–Ge37": 2.5, "Ge46–Ge39": 2.5, "Ge37–Ge39": 4.1}}, {"state": "saddle 1", "is": "a saddle", "energy_eV": 1.51, "lengths_Å": {"Ge46–Ge37": 2.9, "Ge46–Ge39": 3.95, "Ge37–Ge39": 3.91}, "stiff_vibrations_per_cm": [2087, 2088, 2113, 2118], "bonded_neighbours_Å": {"Ge37": "Ge52 2.44, Ge47 2.48, Ge28 2.52, Ge46 2.90", "Ge39": "Ge48 2.43, Ge30 2.43, Ge54 2.44", "Ge46": "Br73 2.39, Br72 2.39, Ge37 2.90"}, "hirshfeld_charges_e": {"Ge37": -0.01, "Ge39": 0.06, "Ge46": 0.2}, "gap_eV": {"r²SCAN+rVV10": 0.34, "HSE06-D3(BJ)": 0.51}, "dipole_e_Å": -0.61}, {"state": "intermediate 1", "is": "a minimum", "energy_eV": 1.16, "lengths_Å": {"Ge46–Ge37": 2.58, "Ge46–Ge39": 4.39, "Ge37–Ge39": 4.18}, "stiff_vibrations_per_cm": [2064, 2088, 2091, 2106], "bonded_neighbours_Å": {"Ge37": "Ge52 2.44, Ge47 2.45, Ge28 2.51, Ge46 2.58", "Ge39": "Ge48 2.41, Ge54 2.43, Ge30 2.51, Br72 2.60", "Ge46": "Br73 2.40, Br72 2.54, Ge37 2.58"}, "hirshfeld_charges_e": {"Ge37": -0.04, "Ge39": 0.11, "Ge46": 0.16}, "gap_eV": {"r²SCAN+rVV10": 1.05, "HSE06-D3(BJ)": 1.42}, "dipole_e_Å": -0.42, "other_bonds_since_the_reactants": "Ge39–Br72 formed"}, {"state": "saddle 2", "is": "a saddle", "energy_eV": 1.68, "lengths_Å": {"Ge46–Ge37": 4.0, "Ge46–Ge39": 5.45, "Ge37–Ge39": 3.46}, "stiff_vibrations_per_cm": [1957, 2064, 2075, 2079], "bonded_neighbours_Å": {"Ge37": "Ge52 2.45, Ge28 2.46, Ge47 2.52", "Ge39": "Ge54 2.44, Ge30 2.44, Ge48 2.49", "Ge46": "Br73 2.35, Br72 2.38"}, "hirshfeld_charges_e": {"Ge37": 0.0, "Ge39": 0.04, "Ge46": 0.3}, "gap_eV": {"r²SCAN+rVV10": 0.37, "HSE06-D3(BJ)": 0.55}, "dipole_e_Å": -0.22}, {"state": "the path's end", "is": "a minimum", "energy_eV": 1.44, "lengths_Å": {"Ge46–Ge37": 4.5, "Ge46–Ge39": 6.58, "Ge37–Ge39": 3.39}, "stiff_vibrations_per_cm": [1646, 2062, 2077, 2099], "bonded_neighbours_Å": {"Ge37": "Ge52 2.45, Ge28 2.48, Ge47 2.52", "Ge39": "Ge54 2.44, Ge30 2.44, Ge48 2.50", "Ge46": "H64 1.89, Br73 2.38, Br72 2.40"}, "hirshfeld_charges_e": {"Ge37": 0.02, "Ge39": 0.04, "Ge46": 0.26}, "gap_eV": {"r²SCAN+rVV10": 0.37, "HSE06-D3(BJ)": 0.55}, "dipole_e_Å": -0.35, "other_bonds_since_the_reactants": "Ge46–H64 formed"}, {"state": "the surface after the step", "is": "a minimum", "lengths_Å": {"Ge37–Ge39": 3.49}, "stiff_vibrations_per_cm": [2047, 2056, 2060, 2068], "bonded_neighbours_Å": {"Ge37": "Ge52 2.44, Ge28 2.46, Ge47 2.51", "Ge39": "Ge54 2.44, Ge30 2.44, Ge48 2.50"}, "hirshfeld_charges_e": {"Ge37": 0.01, "Ge39": 0.03}, "gap_eV": {"r²SCAN+rVV10": 0.4, "HSE06-D3(BJ)": 0.58}, "band_edges_from_the_vacuum_eV": {"r²SCAN+rVV10": {"highest_filled": -4.79, "lowest_empty": -4.39}, "HSE06-D3(BJ)": {"highest_filled": -4.9, "lowest_empty": -4.32}}, "dipole_e_Å": -0.04}, {"state": "the leaving gas", "is": "a molecule of GeBr₂", "bonded_neighbours_Å": {"Ge46": "Br73 2.34, Br72 2.34"}, "hirshfeld_charges_e": {"Ge46": 0.31}, "homo_lumo_gap_eV": {"r²SCAN+rVV10": 3.19, "HSE06-D3(BJ)": 3.88}}]}, "structures": {"about": "Positions in Å of the reacting groups and the atoms that hold them, with the vacuum along +z. The minima and saddles are r²SCAN+rVV10's. The slab is periodic in its plane, so two bonded atoms may be printed a cell apart.", "the path's start": "Ge28 2.04 8.05 11.71; Ge30 3.99 4.66 11.72; Ge37 1.88 8.07 14.21; Ge39 3.93 4.52 14.21; Ge46 3.36 6.57 15.54; Ge47 1.96 10.40 14.91; Ge48 5.99 3.42 14.91; Ge52 -0.18 6.93 14.85; Ge54 1.91 3.31 14.84; H64 1.95 10.47 16.45; Br72 2.03 5.77 17.35; Br73 4.92 7.55 17.01", "saddle 1": "Ge28 2.05 8.07 11.79; Ge30 3.99 4.63 11.63; Ge37 2.10 8.02 14.32; Ge39 3.93 4.57 14.05; Ge46 3.87 7.60 16.58; Ge47 1.90 10.43 14.85; Ge48 5.96 3.53 14.86; Ge52 -0.01 6.94 14.91; Ge54 1.93 3.41 14.85; H64 1.84 10.63 16.38; Br72 2.68 5.79 17.60; Br73 3.41 9.29 18.22", "saddle 2": "Ge28 2.01 8.06 11.67; Ge30 3.97 4.64 11.64; Ge37 2.18 7.81 14.11; Ge39 3.88 4.79 14.07; Ge46 3.34 8.71 17.83; Ge47 2.06 10.23 14.79; Ge48 5.91 3.58 14.85; Ge52 0.04 6.90 14.84; Ge54 1.97 3.50 14.86; H64 2.08 10.32 16.35; Br72 3.85 6.41 17.48; Br73 1.22 8.50 18.83", "the path's end": "Ge28 2.00 8.06 11.68; Ge30 3.97 4.65 11.64; Ge37 2.20 7.76 14.13; Ge39 3.87 4.80 14.08; Ge46 2.51 9.82 18.11; Ge47 2.08 10.21 14.71; Ge48 5.92 3.59 14.85; Ge52 0.03 6.88 14.85; Ge54 1.96 3.49 14.85; H64 2.18 10.36 16.34; Br72 3.45 7.71 17.45; Br73 0.23 9.21 18.42"}, "notes_on_the_results": {"doubts": ["At saddle 2 none of the step's own bonds is clearly forming or breaking: each is either well beyond a bond's length or little changed by the unstable mode, in which Ge46 moves most. So it's either a very loose saddle or that of another motion on the way, such as a group's turning. Values that rest on it are this path's, and a better path may lie lower."]}, "run_times": ["r²SCAN+rVV10 relaxation in VASP, with the learned potential PET-MAD choosing the steps, 9 runs (71 to 74 atoms): 268 to 895 s each on 32 vCPUs (AMD EPYC, Intel Xeon).", "r²SCAN+rVV10 single point in VASP, after a rough start in RPBE, 21 runs (71 to 74 atoms): 297 to 3,490 s each on 32 vCPUs (AMD EPYC, Intel Xeon).", "search for the lowest product with the learned potential PET-MAD and D3(BJ), 2 runs (74 atoms): 129 to 161 s each on 16 vCPUs (AMD EPYC).", "r²SCAN+rVV10 relaxation of a molecule in VASP, with the learned potential PET-MAD choosing the steps, 3 runs (2 to 3 atoms): 61 to 137 s each on 8 vCPUs (AMD EPYC, Intel Xeon).", "r²SCAN+rVV10 single point of a molecule in VASP, after a rough start in RPBE, 3 runs (2 to 3 atoms): 95 to 269 s each on 8 vCPUs (AMD EPYC, Intel Xeon).", "relaxations with the learned potential PET-MAD and D3(BJ) (74 atoms): 85 s on 8 vCPUs (Intel Xeon).", "search for the step's paths with the learned potential PET-MAD and D3(BJ), 2 runs (74 atoms): 1,141 to 1,528 s each on 16 vCPUs (AMD EPYC).", "starts for a second search with the learned potential PET-MAD and D3(BJ), 2 runs (74 atoms): 123 to 131 s each on 8 vCPUs (AMD EPYC).", "searches for saddles and their ends with a learned potential, and not DFT, 2 runs (74 atoms): 28 to 51 s each on one shared H100.", "single points on a second search's paths with the learned potential PET-MAD and D3(BJ), 2 runs (74 atoms): 38 to 42 s each on 4 vCPUs (Intel Xeon).", "r²SCAN+rVV10 search for saddles and their ends in VASP, with the learned potential PET-MAD choosing the steps, 2 runs (74 atoms): 25,106 to 29,041 s each on 32 vCPUs (AMD EPYC).", "first guesses at the step's saddles with the learned potential PET-MAD and D3(BJ) (74 atoms): 196 s on 16 vCPUs (AMD EPYC).", "relaxations with a learned potential, and not DFT (71 atoms): 7 s on one shared H100.", "checks of the proposed structures with the learned potential PET-MAD and D3(BJ) (74 atoms): 33 s on 8 vCPUs (AMD EPYC).", "rev-vdW-DF2 single point of a molecule in VASP, after a rough start in RPBE, 2 runs (3 atoms): 173 to 175 s each on 8 vCPUs (AMD EPYC, Intel Xeon).", "RPBE single point of a molecule in VASP, after a rough start in RPBE, 2 runs (3 atoms): 67 to 96 s each on 8 vCPUs (AMD EPYC).", "HSE06-D3(BJ) single point of a molecule in VASP, after a rough start in RPBE, 2 runs (3 atoms): 101 to 113 s each on 8 vCPUs (AMD EPYC, Intel Xeon).", "rev-vdW-DF2 single point in VASP, after a rough start in RPBE, 11 runs (71 to 74 atoms): 235 to 1,382 s each on 16 vCPUs (AMD EPYC, Intel Xeon).", "RPBE single point in VASP, after a rough start in RPBE, 11 runs (71 to 74 atoms): 184 to 944 s each on 16 vCPUs (AMD EPYC, Intel Xeon).", "HSE06-D3(BJ) single point in VASP, after a rough start in RPBE, 11 runs (71 to 74 atoms): 663 to 3,152 s each on 32 vCPUs (AMD EPYC, Intel Xeon).", "r²SCAN+rVV10 force constants by finite differences in VASP, 11 runs (71 to 74 atoms): 7,005 to 10,071 s each on 32 vCPUs (AMD EPYC, Intel Xeon).", "r²SCAN+rVV10 force constants by finite differences in VASP, 2 runs (3 atoms): 585 to 765 s each on 8 vCPUs (AMD EPYC)."]}